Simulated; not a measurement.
{"formula": "CdGeO3", "space_group": "C2/c", "property": "relaxed structure and formation energy", "method": {"name": "r²SCAN", "program": "dft", "known_error": "On oxides and halides in our tests, it missed measured formation enthalpies by 0.07 eV per atom and volumes by 1% on average. Its competing phases and elements may have used any of our builds. Put on one zero, their energies agreed within 0.13 meV per atom in nine of ten, but about one magnetic run in fifty ended in another state."}, "notes": ["A learned potential took the relaxation's first steps, and DFT finished it. No distortion of lower symmetry was looked for, except any that an order of spins or orbitals brings, so the crystal may be unstable against one.", "The hull is built from a list of measured and predicted phases of these elements, in the same method. Most of those were relaxed by a learned potential and then loosely by DFT, which in a few left the potential's cell as it was.", "A label such as Cd1 counts that element's sites, in the structure's order.", "The formation energy is relative to hcp Cd, diamond Ge and O₂ molecules.", "The gap of an oxide of Zn, Cd, In or tetravalent Sn in r²SCAN is often half the real one."], "values": {"formation_energy_eV_per_atom": -1.64, "energy_above_hull_meV_per_atom": 5, "cohesive_energy_eV_per_atom": 4.33, "band_gap_eV": 2.18, "gap_is_direct": false, "least_direct_gap_eV": 2.32, "density_g_per_cm3": 5.94, "volume_Å3_per_atom": 13.02, "magnetic_order": "none", "dimensions_of_bonding": 3, "is_polar": false, "nearest_neighbours_Å": {"Ge–O": 1.72, "Cd–O": 2.18}, "neighbours": {"Cd1": "6 O (4 at 2.26 and 2 at 2.34 Å) [CdO₆ octahedron, angles 77 to 99°]", "Cd2": "6 O (2 at 2.18, 2 at 2.38 and 2 at 2.50 Å) [CdO₆ octahedron, uneven bonds, angles 75 to 104°]", "Ge": "4 O at 1.72 to 1.81 Å [GeO₄ tetrahedron, angles 106 to 117°]", "O1": "1 Ge at 1.74 Å and 3 Cd (1 at 2.26, 1 at 2.34 and 1 at 2.38 Å)", "O2": "1 Ge at 1.72 Å and 2 Cd at 2.18 and 2.26 Å", "O3": "2 Ge at 1.80 and 1.81 Å (125° apart) and 1 Cd at 2.50 Å"}, "shortest_distances_of_other_pairs_Å": {"Ge–Ge": 3.2, "Cd–Cd": 3.27, "Cd–Ge": 3.36}, "lowest_mixture_of_other_formulas": [{"formula": "Cd2Ge3O8", "space_group": "C2/m", "share_of_atoms": 0.65, "formation_energy_eV_per_atom": -1.687, "structure_is_from": "Alexandria"}, {"formula": "Cd2GeO4", "space_group": "Pnma", "share_of_atoms": 0.35, "formation_energy_eV_per_atom": -1.568, "structure_is_from": "the Materials Project"}], "energy_above_that_mixture_meV_per_atom": 5}, "measured": ["Measured at an unlisted temperature: a = 10.204 Å, b = 9.669 Å, c = 5.385 Å and β = 102.23° (Zhurnal Strukturnoi Khimii 22, 199, 1981; COD 1530775). The relaxed volume is 0.3% larger. In the measured cell, the relaxed fractional coordinates put every atom within 0.03 Å of its measured place.", "Measured: density 5.7 g/cm³ (diopside type, direct density measurement).", "Measured: volume 13.41 Å³/atom (diffraction).", "Measured: volume 12.98 Å³/atom (diffraction)."], "structure": {"cell": {"a": 10.214, "b": 9.682, "c": 5.389, "beta": 102.13}, "sites": [["Cd", "4e", 0, 0.0959, 0.25], ["Cd", "4e", 0, 0.7114, 0.25], ["Ge", "8f", 0.2045, 0.4107, 0.2758], ["O", "8f", 0.1217, 0.0934, 0.653], ["O", "8f", 0.1244, 0.2672, 0.1303], ["O", "8f", 0.1472, 0.4468, 0.5637]], "relaxed_in": "r²SCAN", "before_relaxation": {"source": "a measured one from the Crystallography Open Database", "space_group": "C2/c", "cell": {"a": 10.204, "b": 9.669, "c": 5.385, "beta": 102.23}, "sites": [["Cd", "4e", 0, 0.0958, 0.25], ["Cd", "4e", 0, 0.7112, 0.25], ["Ge", "8f", 0.2045, 0.4108, 0.2755], ["O", "8f", 0.1203, 0.093, 0.653], ["O", "8f", 0.125, 0.265, 0.127], ["O", "8f", 0.1483, 0.447, 0.561]]}}, "notes_on_the_results": {"notes": ["Through its 6 O, Cd1 shares edges with 5 Cd, and corners with 6 Ge. Through its 6 O, Cd2 shares edges with 3 Cd, and corners with 8 Ge. Through its 4 O, Ge shares corners with 7 Cd and 2 Ge (Ge–O–Ge 125°).", "Another structure of this formula, one from the Materials Project in space group I4_1/a, is level with the crystal, and its volume is about 9% smaller.", "The relaxed crystal is itself among the listed phases, one from the Materials Project, and the Materials Project or the COD lists a sample in its space group.", "No moments survive from a start with parallel spins.", "The band gap is indirect, from a point near k = (0.17, 0.01, −0.37) to Γ. The least direct gap lies at Γ. Here k is in the reciprocal axes of the conventional cell."]}, "run_times": {"relaxation_and_ground_state": ["r²SCAN single point, 2 runs (20 atoms): 12 s (40 k-points, spin-polarised) and 38 s (144 k-points) on 4 vCPUs.", "r²SCAN relaxation (20 atoms, 40 k-points, 5 steps): 36 s on 4 vCPUs (Intel Xeon).", "r²SCAN single point with band energies, 3 runs (20 atoms, 40 k-points): from 11 s (bands at 22 k-points) to 26 s (bands at 17 k-points) on 4 vCPUs, summing to 54 s.", "Together these used 9.3 vCPU-minutes."]}}